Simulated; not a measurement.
{"formula": "SrZn2As2", "space_group": "P-3m1", "property": "point defect", "of": {"defect": "Al on Zn's site"}, "method": {"name": "HSE06 supercell at one k-point, with the atoms held where r²SCAN left them after a search in PBEsol, and corrected for its size", "program": "VASP 6.6.1, with our DFT code for the band gap and the permittivities, and pydefect 0.10.1 for the correction", "known_error": "Twenty donors' levels were 0.13 eV from measured ones on average, but the eight deeper than 0.1 eV were 0.3 off and the worst 1.2."}, "notes": ["Charges from +1 to −1 were calculated, in a supercell of 50 atoms whose images lie 10.3 Å apart. There, at one mean-value k-point, away from Γ, VASP relaxed ten defect structures with PBEsol, and then, with r²SCAN, the best at each charge that the defect held. A relaxation stops, often at its first step in the second functional, once it is predicted to gain under 4 meV more in the first or 8 meV in the second, and that gain is counted. One that runs out of steps may have up to 50 meV left. The size correction (after Kumagai and Oba) uses a static permittivity of 17 to 20 by axis.", "Only the nearest neighbours are listed, so longer bonds may be left out.", "A shallow level's depth isn't the hybrid's own, since the model takes its mass and permittivity from the study in r²SCAN."], "caution": "Some of these results are doubtful; see the notes after them.", "values": {"host_band_gap_eV": 1.14, "stable_charges": [1, 0], "transition_levels": [{"charges": "+1/0", "above_valence_band_eV": 1.14, "below_conduction_band_eV": 0.0, "kind": "shallow donor"}]}, "structure": {"cell": {"a": 4.214, "c": 7.271}, "sites": [["Sr", "1a", 0, 0, 0], ["Zn", "2d", "1/3", "2/3", 0.3713], ["As", "2d", "1/3", "2/3", 0.7278]], "relaxed_in": "r²SCAN", "starting_structure": "a calculated one from the Materials Project"}, "ground_state": {"method": "r²SCAN", "program": "our DFT code", "energy_above_hull_meV_per_atom": 0, "magnetic_order": "none"}, "notes_on_the_results": {"notes": ["VASP then ran HSE06 on two of the defect's structures and on the perfect cell, with the atoms held. Those are the states that were stable in r²SCAN or might become so, and the hybrid hasn't tested any other charge. The valence-band top is the perfect cell's highest level, moved by r²SCAN's step from its k-point to the true top, and the gap of 1.1 eV is HSE06's by our DFT code.", "As the Fermi level rises through the gap, the defect's charge goes from +1 to 0. (+1/0) is shallow: no deeper state of its electron was found, and a hydrogen-like model with a calculated band mass of 0.18 free-electron masses binds it by under 0.01 eV. No negative state was found to be stable in the gap.", "Counting from the valence-band top, the study from r²SCAN's energies, in the same gap, has (+1/0) shallow, under 0.01 eV from the conduction-band bottom by a hydrogen-like model.", "At a charge of +1, it has 4 As at 2.48 to 2.51 Å and 3 Zn at 3.09 to 3.13 Å, where Zn had 4 As at 2.54 to 2.59 Å and 3 Zn at 3.07 Å.", "At a charge of −1 the extra electrons spread widely from each of the search's usual starting structures that settled in PBEsol, whose conduction band lies too low. So four distorted starting structures were relaxed again at a k-point where that band lies 0.09 eV higher. None gave a settled structure with those electrons localised in the gap. A DX centre isn't ruled out.", "The remaining notes are on the crystal's structure and ground state.", "Learned potentials relaxed some other structures of this formula and put them higher, and DFT didn't calculate them, so one may still be lower.", "At its size, the gap in r²SCAN is typically 20 to 40% too narrow, by our tests, and can be under half the real one."]}, "run_times": {"this_property": ["Our DFT code, r²SCAN single point (5 atoms, 144 k-points): 5 s on 4 vCPUs (Intel Xeon 6975P-C).", "Our DFT code, HSE06 single point with band energies (5 atoms, 196 k-points, bands at 2 k-points): 94 s on 16 vCPUs (AMD EPYC 7R43).", "Our DFT code, r²SCAN single point with band energies (5 atoms, 196 k-points, bands at 4 k-points): 3 s on 4 vCPUs (Intel Xeon 6975P-C).", "Our DFT code, r²SCAN DFPT Γ-point phonons, permittivity and Born charges with their ground state (5 atoms, 375 k-points, further k-points of its own for the field's response): 43 s on 16 vCPUs (AMD EPYC).", "pydefect, finite-size charge corrections, 11 runs: 2 to 5 s each on 4 vCPUs, summing to 39 s.", "Its runs, timed or not, include those on the perfect crystal, and the semilocal search for the defect's structures."]}}